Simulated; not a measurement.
{"formula": "Ca5Ag4", "space_group": "C2/m", "property": "relaxed structure and formation energy", "method": {"name": "r²SCAN", "program": "dft", "known_error": "On alloys and other crystals with few anions or none in our tests, it missed measured formation enthalpies by 0.05 eV per atom and volumes by 1.5% on average. Its competing phases and elements may have used any of our builds. Put on one zero, their energies agreed within 0.13 meV per atom in nine of ten, but about one magnetic run in fifty ended in another state."}, "notes": ["The hull is built from a list of measured and predicted phases of these elements, in the same method. Most of those were relaxed by a learned potential and then loosely by DFT, which in a few left the potential's cell as it was.", "In our tests the cohesive energies of 22 transition metals missed by 0.4 eV per atom on average, and a compound carries its elements' errors in proportion.", "The states at the Fermi level are averaged over about 0.1 eV.", "A label such as Ca1 counts that element's sites, in the structure's order.", "The formation energy is relative to fcc Ca and fcc Ag."], "values": {"formation_energy_eV_per_atom": -0.256, "energy_above_hull_meV_per_atom": 29, "cohesive_energy_eV_per_atom": 2.69, "band_gap_eV": 0.0, "states_at_fermi_level_per_eV_per_atom": 0.61, "unenhanced_sommerfeld_coefficient_mJ_per_K2_per_mol_of_atoms": 1.45, "density_g_per_cm3": 4.06, "volume_Å3_per_atom": 28.71, "magnetic_order": "none", "dimensions_of_bonding": 3, "is_polar": false, "nearest_neighbours_Å": {"Ag–Ag": 2.82, "Ca–Ag": 3.05}, "neighbours": {"Ca1": "4 Ag at 3.05 Å and 6 Ca (4 at 3.81 and 2 at 3.83 Å)", "Ca2": "7 Ag at 3.17 to 3.22 Å and 6 Ca (1 at 3.91, 3 at 3.96 and 2 at 3.97 Å)", "Ca3": "5 Ag (2 at 3.16, 2 at 3.17 and 1 at 3.29 Å) and 6 Ca at 3.81 to 3.97 Å", "Ag1": "2 Ag at 2.82 and 2.85 Å (107° apart) and 7 Ca at 3.17 to 3.22 Å", "Ag2": "1 Ag at 2.82 Å and 7 Ca at 3.05 to 3.29 Å"}, "lowest_mixture_of_other_formulas": [{"formula": "CaAg", "space_group": "Pnma", "share_of_atoms": 0.556, "formation_energy_eV_per_atom": -0.308, "structure_is_by_analogy": true}, {"formula": "Ca5Ag3", "space_group": "I4/mcm", "share_of_atoms": 0.444, "formation_energy_eV_per_atom": -0.257, "structure_is_from": "the Materials Project"}], "energy_above_that_mixture_meV_per_atom": 29}, "structure": {"cell": {"a": 11.35, "b": 4.143, "c": 11.481, "beta": 106.83}, "sites": [["Ca", "2a", 0, 0, 0], ["Ca", "4i", 0.111, 0, 0.3947], ["Ca", "4i", 0.2299, 0, 0.8132], ["Ag", "4i", 0.3947, 0, 0.3957], ["Ag", "4i", 0.481, 0, 0.1888]], "relaxed_in": "r²SCAN", "before_relaxation": {"source": "a calculated one from the Alexandria database", "space_group": "C2/m", "cell": {"a": 11.466, "b": 4.404, "c": 10.982, "beta": 110.78}, "sites": [["Ca", "2a", 0, 0, 0], ["Ca", "4i", 0.1047, 0, 0.3917], ["Ca", "4i", 0.2419, 0, 0.8244], ["Ag", "4i", 0.3856, 0, 0.391], ["Ag", "4i", 0.4579, 0, 0.1694]]}}, "notes_on_the_results": {"notes": ["DFT reaches this structure both by itself and after a learned potential has taken the relaxation's first steps. No distortion of lower symmetry was looked for, except any that an order of spins or orbitals brings, so the crystal may be unstable against one.", "Another structure of this formula, one built by analogy with a form of Ca₅Au₄, in space group P2_1/c, lies 17 meV per atom below the crystal. That structure has a formation energy of −0.273 eV per atom and 27.9 Å³ per atom, and is listed with 18 atoms in its primitive cell. On its own mesh of k-points, that structure's gap is zero in r²SCAN.", "The CaAg in the mixture lies 2 meV per atom below a measured form, which is in space group Cmcm (COD 1509163).", "No lower state came from starting with parallel or opposed spins."]}, "run_times": {"relaxation_and_ground_state": ["The learned potential PET-MAD, first guess at the structure, which DFT may not use (9 atoms): 12 s on 4 vCPUs (Intel Xeon).", "r²SCAN single point, 4 runs (9 atoms): from 9 s (120 k-points, light settings) to 30 s (50 k-points, spin-polarised) on 4 vCPUs, summing to 71 s.", "r²SCAN single point, 10 runs: from 8 s (9 atoms, 135 k-points, spin-polarised, light settings) to 29 s (18 atoms, 60 k-points, spin-polarised, light settings) on 16 vCPUs, summing to 2.2 min.", "r²SCAN relaxation, 4 runs (9 atoms): from 9 s (80 k-points, 3 steps) to 23 s (400 k-points, 4 steps) on 16 vCPUs, summing to 59 s.", "r²SCAN single point with band energies (9 atoms, 180 k-points, bands at 253 k-points): 11 s on 16 vCPUs (AMD EPYC).", "Together these used 59 vCPU-minutes."]}}